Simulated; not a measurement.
{"formula": "Li3CeNp2S6", "space_group": "C2/m", "property": "electric field gradients and quadrupole couplings", "method": {"name": "r²SCAN", "program": "dft", "known_error": "In our tests on 74 crystals, none a known magnet or with a U, 83 quadrupole couplings lay typically 10% from the measured ones, but small ones can be far off, and in four salts with nearly degenerate d orbitals Fe's Mössbauer splittings were mostly 1.6 to 3 times too large."}, "notes": ["The gradients are for atoms at rest. Vzz is the tensor's principal value of largest size. A coupling is the size of eQVzz/h, for the isotope's tabulated quadrupole moment Q (Stone, IAEA, INDC(NDS)-0833, 2021). A site's number counts its element's sites in the structure's order.", "Spin–orbit coupling is left out, which can move the gradients at and beside Ce and Np. In our tests it moved some heavy elements' by next to nothing, and Bi's in Bi₂Se₃ by over half.", "The gradients are those of the magnetic state, whose order, uneven filling of the orbitals or slight distortion can give a site a gradient or an asymmetry that the structure's symmetry forbids. Where it makes a site's atoms differ, the largest is given. An NQR line leaves out the hyperfine field of that order, which would split it.", "The remaining notes are on the crystal's structure and ground state.", "r²SCAN leaves the 4f electron of trivalent Ce at the Fermi level, which can make an insulator a metal. A partly filled 4f shell has several states in r²SCAN, and a calculation can end in one that is up to 0.1 eV per atom above the lowest.", "A partly filled 5f shell has several states in r²SCAN, and a calculation can end in one that is up to 0.1 eV per atom above the lowest, with another gap and another ranking of the magnetic orders.", "The ground state's moments on neptunium are the spins alone, without the orbital moments that spin–orbit coupling brings. The real moments on neptunium, and their order, may be quite different, or they may vanish.", "r²SCAN puts the filled 5f levels of neptunium too high and the empty ones too low, so the real gap may be much wider than r²SCAN's.", "r²SCAN can choose the wrong magnetic order, or give one to a crystal that really has none."], "values": {"sites": {"Li1": {"Vzz_1e21_V_per_m2": 0.033, "asymmetry": 0.6, "Vzz_axis": "at 71° to its shortest bond (to S)", "isotope": "7Li", "quadrupole_coupling_size_MHz": 0.032, "highest_NQR_line_MHz": 0.017}, "Li2": {"Vzz_1e21_V_per_m2": 0.03, "asymmetry": 0.14, "Vzz_axis": "at 61° to its shortest bond (to S)", "isotope": "7Li", "quadrupole_coupling_size_MHz": 0.029, "highest_NQR_line_MHz": 0.015}, "Ce": {"Vzz_1e21_V_per_m2": null}, "Np": {"Vzz_1e21_V_per_m2": null}, "S1": {"Vzz_1e21_V_per_m2": -0.32, "asymmetry": 0.78, "isotope": "33S", "quadrupole_coupling_size_MHz": 0.545, "highest_NQR_line_MHz": 0.299}, "S2": {"Vzz_1e21_V_per_m2": -0.35, "asymmetry": 0.47, "isotope": "33S", "quadrupole_coupling_size_MHz": 0.585, "highest_NQR_line_MHz": 0.303}}}, "structure": {"cell": {"a": 7.02, "b": 12.164, "c": 6.609, "beta": 110.68}, "sites": [["Li", "2a", 0, 0, 0], ["Li", "4g", 0, 0.3295, 0], ["Ce", "2d", 0, 0.5, 0.5], ["Np", "4h", 0, 0.1664, 0.5], ["S", "4i", 0.2469, 0, 0.7548], ["S", "8j", 0.2468, 0.1689, 0.2462]], "relaxed_in": "r²SCAN", "starting_structure": "a calculated one from the Alexandria database"}, "ground_state": {"method": "r²SCAN", "program": "dft", "energy_above_hull_meV_per_atom": 30, "magnetic_order": "ferromagnetic"}, "notes_on_the_results": {"notes": ["In 10²¹ V/m², Vzz comes out as +3.51 (asymmetry 0.02) at Ce and +12.3 (asymmetry 0.00) at Np. That isn't given as a value, since the f shell may be partly filled, and this calculation can't be relied on for which of its orbitals are filled."]}, "run_times": {"this_property": ["r²SCAN single point with electric field gradients, 2 runs (12 atoms, 192 k-points, spin-polarised): 81 s to 3.4 min each on 16 vCPUs."]}}